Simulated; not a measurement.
{"formula": "KIO4", "space_group": "I4_1/a", "property": "point defect", "of": {"defect": "interstitial Li"}, "method": {"name": "r²SCAN supercell at one k-point, searched from several starting structures in PBEsol, corrected for its size, and set against HSE06's band edges", "program": "VASP 6.6.1, with our DFT code for the band edges and the permittivity, and pydefect 0.10.1 for the correction"}, "notes": ["Charges from +1 to −1 were calculated, in a supercell of 60 atoms whose images lie 11.0 Å apart. There, at one mean-value k-point, away from Γ, VASP relaxed seven defect structures with PBEsol, and then, with r²SCAN, the best at each charge that the defect held. A relaxation stops, often at its first step in the second functional, once it is predicted to gain under 4 meV more in the first or 8 meV in the second, and that gain is counted. One that runs out of steps may have up to 50 meV left. The size correction (after Kumagai and Oba) uses a static permittivity of 5.4 to 5.9 by axis.", "Only its likeliest places were calculated, so a lower one may have been missed. Only the nearest neighbours are listed, so longer bonds may be left out.", "The remaining notes are on the crystal's structure and ground state.", "The gap in r²SCAN is typically 20 to 30% too narrow, by our tests."], "caution": "Some of these results are doubtful; see the notes after them.", "values": {"stable_charges": null, "transition_levels": null, "formation_energy_with_fermi_level_at_valence_band_top_eV": null, "formation_energy_with_fermi_level_in_mid_gap_eV": null}, "structure": {"origin_choice": 2, "cell": {"a": 5.746, "c": 12.481}, "sites": [["K", "4a", 0, 0.25, 0.125], ["I", "4b", 0, 0.25, 0.625], ["O", "16f", 0.1334, 0.0314, 0.7046]], "relaxed_in": "r²SCAN", "starting_structure": "a calculated one from the Materials Project"}, "ground_state": {"method": "r²SCAN", "program": "our DFT code", "energy_above_hull_meV_per_atom": 78, "magnetic_order": "none"}, "notes_on_the_results": {"notes": ["The band edges are HSE06's, by our DFT code, 4.4 eV apart. Aligned by the mean electrostatic potential, HSE06's valence-band top lies 0.85 eV below r²SCAN's, and its conduction-band bottom 0.45 eV above r²SCAN's, whose gap is 3.14 eV with the supercell's settings. These values leave out spin–orbit coupling, which hardly changes the ground state's gap. Unless it is said below, a deep level stays put while those edges move, so its depth changes by that edge's shift.", "The defect's levels aren't settled, since at a charge of −1 a run didn't finish or didn't settle.", "The study goes on without counting those runs of the defect, so none of the numbers below is settled. That leaves no calculated state at a charge of −1, though one there may be stable. It may lie far lower, so any formation energy below may be far too high, and any charge beyond those that were calculated is a guess. As the Fermi level rises through the gap, the defect's charge goes from +1 to 0. (+1/0) lies 2.77 eV above the valence-band top and 1.67 eV below the conduction-band bottom: its electron traps itself on and around one O (one with 1 I and 2 K neighbours). That comes from the closed shell's own orbital, counted from the band edge, which avoids the self-interaction that spreads such a carrier. This level moves with that edge, so HSE06's shift is no part of its depth. In our tests an electron that spreads this far over its neighbours came out up to 1 eV deeper than in HSE06, where that charge often wasn't stable.", "At a charge of +1, it has 6 O at 2.06 to 2.41 Å. At a charge of 0 the defect has the trapped electron. 28% of its orbital is on one O, with 39% in all on two more O and 22% on one I nearby. The first O's bond to I, of 1.77 Å, lengthens by 0.09 Å, and its 2 bonds to K, of 2.79 to 2.89 Å, shorten by between 0.02 and 0.25 Å. The O moves 0.30 Å relative to those neighbours.", "Formation energy, not settled: 0.24 eV with the Fermi level in mid-gap (−1.98 eV at the valence-band top and 0.79 eV at the conduction-band bottom), with a chemical potential, counted from the element at 0 K, of −3.70 eV for Li, in equilibrium with solid KIO₃ from the Materials Project, solid K₄I₂O₉ from the Materials Project and solid Li₅IO₆ from the Materials Project. By these energies the crystal can't form from I₂ and O₂ at 1000 K and 1 bar (−1.06 eV for I and −1.10 eV for O), so, of the growths that its competing phases allow, the one that needs the least of those gases is taken, whether or not it is the best. Where the energy is below zero, the defect would form until it had moved the Fermi level. These energies put the crystal 73 meV per atom above its competing phases of other formulas, so it is taken as level with them, which narrows the chemical potentials' range or fixes them.", "At a charge of 0 the defect can capture a hole from the valence-band top, which frees 2.77 eV. Its luminescence isn't settled, since its levels aren't, so these numbers are only for information. The atoms then move, by 4.3 amu^½ Å in mass-weighted distance, and give 1.41 eV to phonons, so the emission peaks at 1.35 eV. Of that relaxation, 0.33 eV is the correction for the cell's size, mostly for the ions' polarisation beyond it. The motion and its forces are only those within the cell. By the forces that set off that motion, the phonons' mean energy is 53 meV, and so the Huang–Rhys factor is 26. That makes the band 0.65 eV wide at half its height in the cold, and 0.73 eV at 300 K. The two states' parabolas cross 0.33 eV up, which is the classical barrier to capture without light. Any error in HSE06's gap passes into these energies."], "on_the_method": {"known_error": "This sort of defect wasn't checked systematically, but donors' levels deeper than 0.1 eV were 0.4 eV from measured ones on average, and anion vacancies' 0.6 eV; formation energies were 0.5 eV off for Schottky and Frenkel pairs, nearly all in halides, and a like calculation of neutral oxygen vacancies was 0.8 eV off."}}, "run_times": {"this_property": ["Our DFT code, r²SCAN single point (12 atoms, 4×4×4 k-mesh): 11 s on 4 vCPUs (Intel Xeon).", "Our DFT code, HSE06 single point with band energies (12 atoms, 32 k-points, bands at 1 k-point): 17 s on 16 vCPUs (AMD EPYC).", "Our DFT code, r²SCAN single point with band energies (12 atoms, 5×5×5 k-mesh, bands at 4 k-points): 13 s on 4 vCPUs (Intel Xeon).", "Our DFT code, r²SCAN DFPT Γ-point phonons, permittivity and Born charges with their ground state (12 atoms, 4×4×4 k-mesh, further k-points of its own for the field's response): 17 s on 16 vCPUs (AMD EPYC).", "pydefect, finite-size charge corrections, 12 runs: 2 to 3 s each on 4 vCPUs, summing to 26 s.", "Its runs, timed or not, include those on the perfect crystal, and any on an element, but not those behind its hull of competing phases."]}}